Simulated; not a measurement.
{"formula": "SrAgAu2Ga", "space_group": "I-4m2", "property": "Bader charges", "method": {"name": "r²SCAN, with Bader's analysis of the density", "program": "our DFT code", "known_error": "In our tests on over 100 crystals, our DFT code's and VASP's mean charges of an element differed by 0.01 e in the median, and by about 0.3 e at most, in perchlorates, where our DFT code's match a calculation with all the electrons."}, "notes": ["A Bader charge is not an oxidation state: in a salt it's usually smaller, and in an alloy it also counts how the atoms share the space.", "Our own script averages the atoms' charges, and gives any maximum of the density on a bond between two like atoms of a non-metal or metalloid to those atoms.", "Electrons between the atoms, as in an electride, count as an atom's unless the density has a maximum there.", "The values leave out spin–orbit coupling."], "values": {"mean_charges_e": {"Sr": 1.47, "Ag": -0.06, "Au": -0.88, "Ga": 0.36}, "mean_basin_volumes_Å3": {"Sr": 19.1, "Ag": 20.4, "Au": 27.1, "Ga": 18.0}}, "structure": {"cell": {"a": 4.265, "c": 12.292}, "sites": [["Sr", "2a", 0, 0, 0], ["Ag", "2c", 0, 0.5, 0.25], ["Au", "4e", 0, 0, 0.3883], ["Ga", "2d", 0, 0.5, 0.75]], "relaxed_in": "r²SCAN", "starting_structure": "a calculated one from the Alexandria database"}, "ground_state": {"method": "r²SCAN", "program": "our DFT code", "energy_above_hull_meV_per_atom": 69, "magnetic_order": "none"}, "run_times": {"this_property": ["Our DFT code, r²SCAN single point with Bader charges (5 atoms, 800 k-points): 16 s on 4 vCPUs (AMD EPYC)."]}}